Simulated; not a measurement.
{"sort": "cleavage of the last back bond", "process": "chemical etching, by neutral molecules or atoms in a vacuum, with no ions, light or solvent", "equation": "(*Ge)Ge(OH)₃ + H₂O(g) + H₂O(g) → *GeH + Ge(OH)₄(g) + H₂O(g)", "notation": "A star marks an atom that is bound to the rest of the solid, a dot a dangling bond, and (g) one molecule or atom in the gas.", "surface": "On the reacting Ge atom, OH took the place of H. The surface had already been through (*Ge)₂(*GeH)Ge(OH) + H₂O(g) → (*Ge)₂Ge(OH)₂ + *GeH₂. Then came (*Ge)₂Ge(OH)₂ + H₂O(g) → (*Ge)Ge(OH)₃ + *GeH. Each earlier step gave the lowest such product that a search found, whatever its barrier.", "molecules": ["H₂O, water"], "series": [{"what_changes": "the proton's relay", "here": "H₂O"}, {"series": "A molecule breaks one of a surface atom's bonds (the etchant: H₂O; the proton's relay: H₂O; the atom's end groups: (OH)₃; the atom's bonds to the solid: 1; the earlier steps: 2 × H₂O; the kind of bond: one to the solid)", "what_changes": "the surface and its site"}, {"what_changes": "the number of earlier steps on that atom, and where an atom has unlike bonds the one that breaks", "here": "2, (*Ge)Ge(OH)₃, bond to *Ge (a back bond)"}], "method": {"slab": "The slab was cut from the bulk crystal, with 7 atomic layers and an H-capped back. The lowest 2 layers and their H are held. For this record DFT relaxed all but the 32 held atoms of the slab's 87 (Ge₅₆H₂₈O₃), in a periodic cell of 11.31 by 11.31 Å at 90° (1.28 nm²) that is 27.5 Å high. The cell's sides and the held atoms' places were set beforehand, with our DFT code, another plane-wave PAW code.", "dft": "Plane-wave PAW DFT in VASP 6.6.1, with a cutoff of 500 eV, a 2×2 mesh of k-points shifted from Γ by 0.5 and 0.5 of a step, Gaussian smearing of 0.01 eV and a dipole correction. Each gas is one molecule in a box, at the same cutoff. The PAW datasets are VASP's Ge_GW, Ge_d, H_GW and O_GW_new, whose projectors are applied in real space on slabs. Of an element's two, the one with the d shell as valence is for its atoms in the bonds that the search named, those that leave, those bound to N, O or F before the step, and a gas's. Structures were converged on r²SCAN+rVV10's own forces, to 0.045 eV/Å unless a doubt says otherwise, by our optimiser, in which a learned potential only chooses the next point. Each energy is then a single point from a fresh start, with its total moment held at a whole number. Where a closed shell on a slab had orbitals that polarise easily, or a narrow gap, a start with opposed moments was tried too, and a triplet if that won, if the gap was narrow or, in r²SCAN+rVV10, if one atom had filled and empty levels close together. A molecule with a small gap was tried at other total moments. Other methods began from r²SCAN+rVV10's moments, and on a slab kept an open shell's total. The lowest state is given, and that search can miss a lower one. The values in HSE06-D3(BJ), rev-vdW-DF2 and RPBE are such single points on r²SCAN+rVV10's structures, and not those methods' own minima or saddles. RPBE has no dispersion term, so can put a state that dispersion binds, as it does a large adsorbed molecule, far too high. Short launches in RPBE start each run, seed its spins, and print the charges of r²SCAN+rVV10's orbitals, which they then hold still. Their energies and forces, of which VASP can warn, aren't used. HSE06's exact exchange is on VASP's coarser grid (PRECFOCK = Fast), which by an estimate puts about 1% of such cases off by 0.02 to 0.05 eV, or over 10% of a small value.", "search": "Paths were searched with the potential PET-MAD (PET-MAD-S 1.6, learned from r²SCAN without spin), with D3(BJ) added. From 1 choice of reacting atoms it relaxed 163 poses with the bonds half made, tried to climb from 19 of them to saddles, and drove the bonds from 16 other starts, and found 4 paths, repeats included. 4 of the lowest paths were then tried in DFT. The record gives one that runs downhill from the gas if there is one, and otherwise the lowest, preferring those without side reactions. Each saddle has a negative curvature in DFT, and was followed down on both sides. A lower path, or another reaction altogether, may exist. Any barrier between the gas and the path's start wasn't searched for in DFT. Beside those counts, a second search from 28 new starts, with another learned potential, offered DFT two further paths. The path that is given came from it. The lowest product was also sought by a second search, from new starts. Adsorbed forms were then sought again, by 236 relaxations on PET-MAD, this time also keeping those in which a proton passes to a base. DFT relaxed none of the new forms.", "clusters": "A value “on a cluster” is the slab's in HSE06-D3(BJ), plus the named method's less HSE06-D3(BJ)'s on H16Ge5O5, which is cut from each structure around the reacting atoms, with H on its 8 cut bonds. A gas is its own cluster. Those runs are PySCF's, all-electron and scalar-relativistic (X2C), with density fitting and no counterpoise correction. The functionals are in x2c-TZVPPall with added diffuse functions, and the VV10 and rVV10 terms are evaluated on densities that were converged without them. Whatever the cluster leaves out, such as most of a molecule's binding by dispersion, stays the hybrid's. As a test of the cut, the change from r²SCAN+rVV10 to HSE06-D3(BJ) in the reaction energy differs by 0.01 eV between cluster and slab, or 4% of that value. In six steps of deposition, ωB97M-V's values on a cluster lay a mean 0.07 eV (6%) from its values on the whole slab in our DFT code, mostly binding more, and 0.19 eV (25%) for one adsorption.", "zero_point_terms": "They are harmonic, from the vibrations of 18 atoms at and around the reacting bonds, with all the others held. DFT's are from central differences of 0.03 Å, which soften the turning of an X–H, so that a free H₂'s or HF's reads up to about 200i cm⁻¹. "}, "known_errors": ["Where 17 saddles from the same search were set against experiments, mostly for small molecules on silicon and metals, r²SCAN+rVV10's energy from the gas was off by 0.38 eV on average (70% of their mean size), and too low in 16. On those molecules ωB97M-V (7%) and CCSD(T) (5%) met our marks. The highest step of one atom's removal didn't predict the measured activation energies of eight whole etches of Si and SiO₂, and missed our mark. Three of those, all by halogens or their atoms, had a stage for which no path to a stable product was found, and the other five were off by 0.8 eV on average (about 80%). These checks, and any counts of repeated searches, are from calculations in our DFT code, another code. The quickest 26 of 28 steps that were searched afresh in both codes had the same sort of outcome, though in one a search found only a part of the path. Their r²SCAN+rVV10 barriers and other energies differed by a mean 0.018 eV (under 2%), and by at most 0.05 eV but for two reaction energies (0.13 and 0.28 eV), whose searches probably found different products. The other 2 weren't compared.", "In a random 44 steps with a whole barrier, a harder search from another seed moved that by a mean 0.04 eV (3%), and lowered no highest saddle by over 0.05 eV, but in two it found only a barrier 0.3 or 0.5 eV (5 or 48%) higher. Of eight with a partial or stray path, it lowered one by 1.05 eV (75% of those barriers' mean). Of 11 with no barrier, it gave a saddle in one. ", "Energies are electronic ones, extrapolated to no smearing, with no zero-point, thermal or entropy terms and no spin–orbit coupling. They hold for this slab and coverage, and the slab's size wasn't varied for this case.", "A lower adsorbed form may still lie nearby. ", "A surface that earlier steps prepared may not be in its lowest form. ", "The earlier steps leave the group in a pit, where its neighbours' new atoms can press on it, and its leaving relieves that strain. "], "doubts": ["Some of these results are doubtful; see the notes after them."], "reacting_bonds": {"mechanism_searched": "The reacting Ge atom gains OH, and the Ge atom from which it parts gains H. The proton goes by way of a second H₂O, which takes it and gives up one of its own.", "site_and_mechanism": "by a relay", "bonds_to_form": ["Ge49–O88", "O91–H89", "Ge41–H92"], "bonds_to_break": ["O88–H89", "O91–H92", "Ge49–Ge41"]}, "outcome": "Two saddles were found on the path.", "values": [{"quantity": "barrier, for a part of the step", "definition": "The energy of saddle 2 less that of the adsorbed complex. It's the path's largest rise from a minimum to a later saddle. The path itself starts 0.12 eV above the latter, and no barrier between those two was calculated. Each method takes its own largest such value, among the sound states that it calculated, so in rev-vdW-DF2, RPBE and ωB97M-V on a cluster it's from the adsorbed complex to saddle 1.", "eV": {"r²SCAN+rVV10": 1.54, "HSE06-D3(BJ)": 1.59, "rev-vdW-DF2": 1.52, "RPBE": 1.68, "ωB97M-V on a cluster": 1.61}, "agreement": "The slab's 3 methods with dispersion span 0.07 eV, or 5% of r²SCAN+rVV10's value.", "zero_point_term_to_add_eV": {"r²SCAN+rVV10": -0.06}}, {"quantity": "saddle's energy from the gas, for a part of the step", "definition": "The energy of saddle 2 less that of the reactants apart. It's negative where the saddle lies below the gas's level. Each method takes its own largest such value, among the sound states that it calculated, so in rev-vdW-DF2 and RPBE it's from the reactants apart to saddle 1.", "eV": {"r²SCAN+rVV10": 0.51, "HSE06-D3(BJ)": 0.6, "rev-vdW-DF2": 0.51, "RPBE": 1.2, "ωB97M-V on a cluster": 0.7}, "agreement": "The slab's 3 methods with dispersion agree on the sign, and span 0.09 eV, or 18% of r²SCAN+rVV10's value. RPBE, without dispersion, has the same sign as r²SCAN+rVV10.", "zero_point_term_to_add_eV": {"r²SCAN+rVV10": 0.14}}, {"quantity": "reverse barrier, for a part of the step", "definition": "The energy of saddle 2 less that of intermediate 3. It's the largest such rise on the way back from the path's end. Each method takes its own largest such value, among the sound states that it calculated, so in rev-vdW-DF2 and RPBE it's from intermediate 3 to saddle 1.", "eV": {"r²SCAN+rVV10": 1.19, "HSE06-D3(BJ)": 1.17, "rev-vdW-DF2": 1.02, "RPBE": 1.51, "ωB97M-V on a cluster": 1.39}, "agreement": "The slab's 3 methods with dispersion span 0.17 eV, or 14% of r²SCAN+rVV10's value.", "zero_point_term_to_add_eV": {"r²SCAN+rVV10": 0.05}}, {"quantity": "largest rise, for a part of the step", "definition": "Each method's own largest rise from one state to a later one, between the reactants and the products, among the states that it calculated. In r²SCAN+rVV10 it's from the adsorbed complex to saddle 2.", "eV": {"r²SCAN+rVV10": 1.54, "HSE06-D3(BJ)": 1.59, "rev-vdW-DF2": 1.52, "RPBE": 1.68, "ωB97M-V on a cluster": 1.61}, "agreement": "The slab's 3 methods with dispersion span 0.07 eV, or 5% of r²SCAN+rVV10's value.", "zero_point_term_to_add_eV": {"r²SCAN+rVV10": -0.06}}, {"quantity": "adsorption energy", "definition": "The energy of the adsorbed complex less that of the reactants apart. It's negative where the gas binds, before it reacts. Only places near the reacting sites were searched.", "eV": {"r²SCAN+rVV10": -1.03, "HSE06-D3(BJ)": -0.98, "rev-vdW-DF2": -1.01, "RPBE": -0.48, "ωB97M-V on a cluster": -0.9}, "agreement": "The slab's 3 methods with dispersion agree on the sign, and span 0.05 eV, or 5% of r²SCAN+rVV10's value. RPBE, without dispersion, has the same sign as r²SCAN+rVV10.", "zero_point_term_to_add_eV": {"r²SCAN+rVV10": 0.2}}, {"quantity": "reaction energy", "definition": "The energy of the products apart less that of the reactants apart. It's negative where the step releases energy. The surface after was relaxed from this path's end, and may not be in its lowest form.", "eV": {"r²SCAN+rVV10": 0.28, "HSE06-D3(BJ)": 0.39, "rev-vdW-DF2": 0.36, "RPBE": -0.37, "ωB97M-V on a cluster": 0.26}, "agreement": "The slab's 3 methods with dispersion agree on the sign, and span 0.11 eV, or 39% of r²SCAN+rVV10's value. RPBE, without dispersion, has the opposite sign to r²SCAN+rVV10.", "zero_point_term_to_add_eV": {"r²SCAN+rVV10": -0.03}}, {"quantity": "reaction energy before anything leaves", "definition": "The energy of the path's end less that of the reactants apart.", "eV": {"r²SCAN+rVV10": -0.64, "HSE06-D3(BJ)": -0.52, "rev-vdW-DF2": -0.46, "RPBE": -0.24, "ωB97M-V on a cluster": -0.64}, "agreement": "The slab's 3 methods with dispersion agree on the sign, and span 0.18 eV, or 28% of r²SCAN+rVV10's value. RPBE, without dispersion, has the same sign as r²SCAN+rVV10.", "zero_point_term_to_add_eV": {"r²SCAN+rVV10": 0.08}}, {"quantity": "desorption energy of what leaves", "definition": "The energy of the products apart less that of the path's end. It includes the surface's relaxation afterwards, and no barrier to it was searched for.", "eV": {"r²SCAN+rVV10": 0.92, "HSE06-D3(BJ)": 0.9, "rev-vdW-DF2": 0.82, "RPBE": -0.12, "ωB97M-V on a cluster": 0.89}, "agreement": "The slab's 3 methods with dispersion agree on the sign, and span 0.10 eV, or 11% of r²SCAN+rVV10's value. RPBE, without dispersion, has the opposite sign to r²SCAN+rVV10.", "zero_point_term_to_add_eV": {"r²SCAN+rVV10": -0.11}}], "notes": ["Where two minima follow each other on the path, the saddle between them wasn't located. They can differ in conformation or in bonding.", "A separate search over sites and conformers found no product of this equation alone that lies more than 0.05 eV below this path's.", "No rate is given, since the barrier or the vibrations that were calculated don't support one."], "states": {"about": "All of these are r²SCAN+rVV10's, unless a key names another method. An atom's number is its place in the cell, and a bonded neighbour is any atom within about 1.3 times the sum of the covalent radii, which at a saddle can be a mere contact. Energies count from the surface before the step, with any arriving gas far away. An imaginary wavenumber is from DFT's curvature along a direction that the optimiser's model gave, so its size is roughly a lower limit. Stiff vibrations are the harmonic ones above 1300 cm⁻¹, of the atoms around the reacting bonds alone. A slab's gap and edges are those of the whole thin slab at its k-points, surface states and underside included, so they aren't the material's own. Those points omit Γ, so they can overstate even the slab's gap, and serve only to compare states. Where a molecule has no bound empty level, its LUMO is a state of its box. The dipole is the whole cell's, and is positive where its positive end is on top. Bader's charges are left out where their basins were doubtful, and on a slab with covalent bonds between like atoms, where their signs can mislead. Hirshfeld's are on another scale, and are usually several times smaller. ", "in_order": [{"state": "the surface before the step", "is": "a minimum", "lengths_Å": {"Ge49–Ge41": 2.44}, "stiff_vibrations_per_cm": [2045, 3684, 3779, 3781], "bonded_neighbours_Å": {"Ge41": "Ge49 2.44, Ge56 2.45, Ge33 2.46, Ge36 2.48", "Ge49": "O82 1.78, O85 1.79, O80 1.80, Ge41 2.44"}, "hirshfeld_charges_e": {"Ge41": 0.01, "Ge49": 0.43}, "gap_eV": {"r²SCAN+rVV10": 1.49, "HSE06-D3(BJ)": 1.86}, "band_edges_from_the_vacuum_eV": {"r²SCAN+rVV10": {"highest_filled": -4.89, "lowest_empty": -3.4}, "HSE06-D3(BJ)": {"highest_filled": -5.09, "lowest_empty": -3.23}}, "dipole_e_Å": 0.01}, {"state": "the first arriving gas", "is": "a molecule of H₂O", "lengths_Å": {"O88–H89": 0.96}, "stiff_vibrations_per_cm": [1629, 3778, 3882], "bonded_neighbours_Å": {"O88": "H89 0.96, H90 0.96", "H89": "O88 0.96"}, "hirshfeld_charges_e": {"O88": -0.31, "H89": 0.15}, "homo_lumo_gap_eV": {"r²SCAN+rVV10": 7.19, "HSE06-D3(BJ)": 7.95}}, {"state": "the second arriving gas", "is": "a molecule of H₂O", "lengths_Å": {"O91–H92": 0.96}, "stiff_vibrations_per_cm": [1629, 3778, 3882], "bonded_neighbours_Å": {"O91": "H92 0.96, H93 0.96", "H92": "O91 0.96"}, "hirshfeld_charges_e": {"O91": -0.31, "H92": 0.15}, "homo_lumo_gap_eV": {"r²SCAN+rVV10": 7.19, "HSE06-D3(BJ)": 7.95}}, {"state": "the adsorbed complex", "is": "a minimum off the path, the lowest that was found with the gas whole, which may lie at another site", "energy_eV": -1.03, "lengths_Å": {"O91–H89": 1.73, "O88–H89": 0.99, "O91–H92": 0.96, "O88–H87": 1.69, "H93–O82": 1.73}, "bonded_neighbours_Å": {"O82": "H84 0.97, Ge49 1.81", "H87": "O85 0.99", "O88": "H90 0.96, H89 0.99", "H89": "O88 0.99", "O91": "H92 0.96, H93 0.99", "H92": "O91 0.96", "H93": "O91 0.99"}, "hirshfeld_charges_e": {"O82": -0.28, "H87": 0.09, "O88": -0.25, "H89": 0.11, "O91": -0.26, "H92": 0.17, "H93": 0.11}, "gap_eV": {"r²SCAN+rVV10": 1.48, "HSE06-D3(BJ)": 1.85}, "dipole_e_Å": 0.24}, {"state": "the path's start", "is": "a minimum", "energy_eV": -0.91, "lengths_Å": {"Ge49–O88": 4.17, "O91–H89": 1.82, "Ge41–H92": 5.34, "O88–H89": 0.98, "O91–H92": 0.98, "Ge49–Ge41": 2.45}}, {"state": "saddle 1", "is": "a saddle", "energy_eV": 0.46, "lengths_Å": {"Ge49–O88": 1.9, "O91–H89": 1.46, "Ge41–H92": 5.44, "O88–H89": 1.05, "O91–H92": 0.97, "Ge49–Ge41": 3.23}, "angles_deg": {"H89–O88–Ge49": 113, "Ge41–Ge49–O88": 74, "O88–H89–O91": 180, "H92–O91–H89": 114, "O91–H92–Ge41": 75, "Ge49–Ge41–H92": 43}, "bonded_neighbours_Å": {"Ge41": "Ge56 2.48, Ge33 2.50, Ge36 2.50", "Ge49": "O80 1.75, O85 1.76, O82 1.76, O88 1.90", "O88": "H90 0.99, H89 1.05, Ge49 1.90", "H89": "O88 1.05", "O91": "H93 0.97, H92 0.97", "H92": "O91 0.97"}, "hirshfeld_charges_e": {"Ge41": -0.08, "Ge49": 0.6, "O88": -0.16, "H89": 0.12, "O91": -0.18, "H92": 0.15}, "gap_eV": {"r²SCAN+rVV10": 1.35, "HSE06-D3(BJ)": 1.71}, "dipole_e_Å": 0.28}, {"state": "intermediate 1", "is": "a minimum", "energy_eV": 0.22, "lengths_Å": {"Ge49–O88": 1.84, "O91–H89": 1.47, "Ge41–H92": 5.25, "O88–H89": 1.05, "O91–H92": 0.97, "Ge49–Ge41": 3.91}}, {"state": "intermediate 2", "is": "a minimum", "energy_eV": 0.44, "lengths_Å": {"Ge49–O88": 1.82, "O91–H89": 1.1, "Ge41–H92": 3.47, "O88–H89": 1.35, "O91–H92": 1.0, "Ge49–Ge41": 3.98}}, {"state": "saddle 2", "is": "a saddle", "energy_eV": 0.51, "lengths_Å": {"Ge49–O88": 1.82, "O91–H89": 1.08, "Ge41–H92": 2.56, "O88–H89": 1.38, "O91–H92": 1.01, "Ge49–Ge41": 4.04}, "angles_deg": {"H89–O88–Ge49": 108, "Ge41–Ge49–O88": 73, "O88–H89–O91": 172, "H92–O91–H89": 104, "O91–H92–Ge41": 143, "Ge49–Ge41–H92": 56}, "bonded_neighbours_Å": {"Ge41": "Ge36 2.48, Ge56 2.49, Ge33 2.53", "Ge49": "O82 1.74, O85 1.74, O80 1.74, O88 1.82", "O88": "H90 0.98, Ge49 1.82", "H89": "O91 1.08", "O91": "H93 1.00, H92 1.01, H89 1.08", "H92": "O91 1.01"}, "hirshfeld_charges_e": {"Ge41": -0.09, "Ge49": 0.64, "O88": -0.23, "H89": 0.13, "O91": -0.1, "H92": 0.12}, "gap_eV": {"r²SCAN+rVV10": 1.29, "HSE06-D3(BJ)": 1.64}, "dipole_e_Å": 0.28}, {"state": "intermediate 3", "is": "a minimum", "energy_eV": -0.69, "lengths_Å": {"Ge49–O88": 1.78, "O91–H89": 0.97, "Ge41–H92": 1.53, "O88–H89": 1.93, "O91–H92": 2.73, "Ge49–Ge41": 4.79}, "bonded_neighbours_Å": {"Ge41": "H92 1.53, Ge56 2.43, Ge36 2.44, Ge33 2.46", "Ge49": "O80 1.75, O82 1.76, O85 1.76, O88 1.78", "O88": "H90 0.96, Ge49 1.78", "H89": "O91 0.97", "O91": "H93 0.96, H89 0.97", "H92": "Ge41 1.53"}, "hirshfeld_charges_e": {"Ge41": 0.05, "Ge49": 0.62, "O88": -0.29, "H89": 0.13, "O91": -0.25, "H92": -0.06}, "gap_eV": {"r²SCAN+rVV10": 1.5, "HSE06-D3(BJ)": 1.87}, "dipole_e_Å": 0.08}, {"state": "the path's end", "is": "a minimum", "energy_eV": -0.64, "lengths_Å": {"Ge49–O88": 1.78, "O91–H89": 0.97, "Ge41–H92": 1.53, "O88–H89": 2.01, "O91–H92": 2.78, "Ge49–Ge41": 4.74}, "bonded_neighbours_Å": {"Ge41": "H92 1.53, Ge56 2.43, Ge36 2.44, Ge33 2.46", "Ge49": "O85 1.75, O82 1.76, O80 1.76, O88 1.78", "O88": "H90 0.96, Ge49 1.78", "H89": "O91 0.97", "O91": "H93 0.96, H89 0.97", "H92": "Ge41 1.53"}, "hirshfeld_charges_e": {"Ge41": 0.05, "Ge49": 0.62, "O88": -0.29, "H89": 0.13, "O91": -0.25, "H92": -0.07}, "gap_eV": {"r²SCAN+rVV10": 1.5, "HSE06-D3(BJ)": 1.87}, "dipole_e_Å": 0.1}, {"state": "the surface after the step", "is": "a minimum", "lengths_Å": {"Ge41–H92": 1.54}, "stiff_vibrations_per_cm": [2057, 2083], "bonded_neighbours_Å": {"Ge41": "H92 1.54, Ge56 2.43, Ge36 2.44, Ge33 2.46", "H92": "Ge41 1.54"}, "hirshfeld_charges_e": {"Ge41": 0.05, "H92": -0.06}, "gap_eV": {"r²SCAN+rVV10": 1.51, "HSE06-D3(BJ)": 1.88}, "band_edges_from_the_vacuum_eV": {"r²SCAN+rVV10": {"highest_filled": -4.94, "lowest_empty": -3.43}, "HSE06-D3(BJ)": {"highest_filled": -5.14, "lowest_empty": -3.26}}, "dipole_e_Å": -0.02}, {"state": "the first leaving gas", "is": "a molecule of GeH₄O₄", "lengths_Å": {"Ge49–O88": 1.76}, "stiff_vibrations_per_cm": [3808, 3810, 3810, 3813], "bonded_neighbours_Å": {"Ge49": "O88 1.76, O80 1.76, O82 1.76, O85 1.76", "O88": "H90 0.96, Ge49 1.76"}, "hirshfeld_charges_e": {"Ge49": 0.63, "O88": -0.32}, "homo_lumo_gap_eV": {"r²SCAN+rVV10": 6.63, "HSE06-D3(BJ)": 7.6}}, {"state": "the second leaving gas", "is": "a molecule of H₂O", "lengths_Å": {"O91–H89": 0.96}, "stiff_vibrations_per_cm": [1636, 3782, 3885], "bonded_neighbours_Å": {"H89": "O91 0.96", "O91": "H93 0.96, H89 0.96"}, "hirshfeld_charges_e": {"H89": 0.15, "O91": -0.31}, "homo_lumo_gap_eV": {"r²SCAN+rVV10": 7.2, "HSE06-D3(BJ)": 7.96}}]}, "structures": {"about": "Positions in Å of the reacting groups and the atoms that hold them, with the vacuum along +z. The minima and saddles are r²SCAN+rVV10's. The slab is periodic in its plane, so two bonded atoms may be printed a cell apart.", "the path's start": "Ge33 2.76 5.65 12.70; Ge36 5.74 2.91 12.59; Ge41 4.18 4.15 14.06; Ge49 4.50 5.49 16.08; Ge56 3.30 2.20 15.26; O80 2.81 5.65 16.70; H81 2.46 4.81 17.00; O82 5.48 4.84 17.41; H84 5.54 3.86 17.46; O85 4.91 7.23 16.04; H87 4.29 7.68 16.63; O88 6.37 2.33 18.05; H89 6.98 2.93 18.54; H90 5.94 1.79 18.72; O91 7.65 4.53 19.08; H92 6.98 4.98 18.53; H93 8.50 4.81 18.73", "saddle 1": "Ge33 2.85 5.59 12.77; Ge36 5.65 2.97 12.63; Ge41 4.38 4.33 14.30; Ge49 4.31 6.06 17.02; Ge56 3.32 2.28 15.23; O80 2.68 5.41 16.97; H81 2.57 4.77 16.25; O82 4.38 6.72 18.65; H84 3.69 6.35 19.21; O85 4.96 7.42 16.11; H87 4.76 8.22 16.61; O88 5.72 4.81 17.23; H89 6.63 5.26 17.50; H90 5.82 4.41 16.32; O91 7.89 5.88 17.89; H92 8.02 6.77 17.51; H93 8.65 5.37 17.56", "saddle 2": "Ge33 2.88 5.56 12.79; Ge36 5.64 2.92 12.59; Ge41 4.51 4.33 14.29; Ge49 3.43 5.84 17.88; Ge56 3.41 2.30 15.23; O80 2.23 5.35 16.72; H81 2.64 5.03 15.90; O82 2.60 6.30 19.34; H84 1.66 6.09 19.28; O85 4.67 6.99 17.43; H87 4.27 7.83 17.13; O88 4.53 4.43 18.19; H89 5.72 4.66 17.54; H90 4.11 3.61 17.86; O91 6.58 4.94 16.94; H92 6.19 5.16 16.04; H93 7.20 4.17 16.81", "the path's end": "Ge33 2.80 5.65 12.71; Ge36 5.69 2.86 12.51; Ge41 4.22 4.12 14.01; Ge49 2.16 5.13 18.16; Ge56 3.35 2.25 15.28; O80 0.95 3.85 18.07; H81 0.24 4.08 17.46; O82 1.60 6.58 18.97; H84 1.33 6.40 19.88; O85 2.76 5.63 16.59; H87 3.72 5.81 16.70; O88 3.46 4.41 19.14; H89 5.07 5.23 18.26; H90 3.38 3.45 19.14; O91 5.34 5.85 17.56; H92 5.11 4.94 14.95; H93 6.09 5.45 17.11"}, "notes_on_the_results": {"doubts": ["O88–H89 parted between intermediate 1 and intermediate 2, where no saddle was located, so the saddles given are those of other parts of the step."]}, "run_times": ["relaxations with the learned potential PET-MAD and D3(BJ), 2 runs (81 to 87 atoms): 99 to 444 s each on 8 vCPUs (AMD EPYC).", "search for the lowest product with the learned potential PET-MAD and D3(BJ), 4 runs (84 to 93 atoms): 168 to 632 s each on 16 vCPUs (AMD EPYC, Intel Xeon).", "search for the step's paths with the learned potential PET-MAD and D3(BJ) (93 atoms): 6,640 s on 16 vCPUs (AMD EPYC).", "starts for a second search with the learned potential PET-MAD and D3(BJ) (93 atoms): 316 s on 8 vCPUs (AMD EPYC).", "searches for saddles and their ends with a learned potential, and not DFT (93 atoms): 412 s on one shared H100.", "single points on a second search's paths with the learned potential PET-MAD and D3(BJ) (93 atoms): 200 s on 4 vCPUs (AMD EPYC).", "first guesses at the step's saddles with the learned potential PET-MAD and D3(BJ) (90 atoms): 282 s on 16 vCPUs (AMD EPYC).", "relaxations with a learned potential, and not DFT (81 atoms): 5 s on one shared H100.", "checks of the proposed structures with the learned potential PET-MAD and D3(BJ) (90 atoms): 46 s on 8 vCPUs (AMD EPYC).", "search for adsorbed complexes with the learned potential PET-MAD and D3(BJ), 2 runs (93 atoms): 538 to 653 s each on 16 vCPUs (Intel Xeon).", "single points of a molecule or a capped cluster in HSE06-D3(BJ), ωB97M-V, r²SCAN+rVV10, in a triple-zeta basis, in PySCF, 6 runs (20 to 26 atoms): 210 to 246 s each on 16 vCPUs (AMD EPYC, Intel Xeon).", "single points of a molecule or a capped cluster in HSE06-D3(BJ), ωB97M-V, r²SCAN+rVV10, in a triple-zeta basis, in PySCF, 4 runs (3 to 14 atoms): 7 to 73 s each on 8 vCPUs (AMD EPYC, Intel Xeon)."]}